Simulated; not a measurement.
{"formula": "La2Hf2O7", "space_group": "Fd-3m", "property": "pair of antisites", "of": {"defect": "Hf and La on each other's sites", "charge": 0}, "method": {"name": "r²SCAN supercell, relaxed in a fixed cell", "program": "dft", "known_error": "It wasn't checked against measurement; in seven tests a larger cell changed it by up to 0.34 eV, and may change it by more where the two atoms aren't neighbours or leave their sites."}, "notes": ["Two nearby atoms of unlike elements, from among Hf and La, were exchanged in a supercell of 88 atoms that repeats every 10.8 Å, and all atoms were relaxed in the fixed cell.", "Only the neutral defect was calculated, though in a crystal with a gap a charged one may cost less.", "The values leave out spin–orbit coupling.", "The remaining notes are on the crystal's structure and ground state.", "The gap in r²SCAN is typically 20 to 30% too narrow, by our tests."], "caution": "The crystal's structure or ground state is in some doubt; see the notes after the results.", "values": {"energy_to_exchange_two_nearby_atoms_eV": 2.55}, "structure": {"origin_choice": 2, "cell": {"a": 10.773}, "sites": [["La", "16c", 0, 0, 0], ["Hf", "16d", 0.5, 0.5, 0.5], ["O", "8a", 0.125, 0.125, 0.125], ["O", "48f", 0.42, 0.125, 0.125]], "relaxed_in": "r²SCAN", "starting_structure": "a calculated one from the Materials Project"}, "ground_state": {"method": "r²SCAN", "program": "dft", "energy_above_hull_meV_per_atom": 0, "magnetic_order": "none"}, "notes_on_the_results": {"notes": ["The pair is Hf–La (3.81 Å), whose exchange takes 2.55 eV.", "The mean distance to the atoms that were nearest to each site goes from 2.09 to 2.39 Å with La on Hf's site (6 O) and from 2.33 to 2.09 Å with Hf on La's site (2 O). The distances that shorten by 0.4 Å or more, to under 3.6 Å, are 2 Hf–O from 2.64 to 2.07 Å, 1 Hf–O from 2.64 to 2.15 Å, 1 Hf–Hf from 3.81 to 3.37 Å, 1 La–O from 4.03 to 2.92 Å, 1 La–O from 4.03 to 3.52 Å, 1 O–O from 3.18 to 2.65 Å and 4 more, which may include new bonds. Besides, 2 O move by 0.7 to 0.8 Å.", "The crystal's gap in r²SCAN is 4.76 eV, and the swap leaves no level deep in it, and no free electrons or holes. Its empty levels lie down to about 0.2 eV under the conduction band.", "A learned potential (PET-OMat) gave DFT its first guess. It also pushed the atoms around this pair to look for other minima, and the lowest that it reached in that way led DFT to the form that counts. Also relaxed: the same pair from its first guess, 0.42 eV higher.", "The remaining notes are on the crystal's structure and ground state.", "Learned potentials relaxed some other structures of this formula and put them higher, and DFT didn't calculate them, so one may still be lower."]}, "run_times": {"this_property": ["The learned potential PET-OMat, relaxations of a supercell with an antisite pair (88 atoms, 1 defect position): 68 s on 16 vCPUs (AMD EPYC).", "r²SCAN relaxation in a fixed cell, 3 runs (88 atoms, 4 k-points): from 28 s (5 steps) to 45 s (7 steps) on 16 vCPUs (AMD EPYC), summing to 1.9 min.", "r²SCAN single point, 5 runs (88 atoms): from 33 s (4 k-points, spin-polarised) to 1.8 min (3×3×3 k-mesh) on 16 vCPUs (AMD EPYC), summing to 4.4 min.", "r²SCAN single point, 2 runs (22 atoms): 6 s (16 k-points) and 12 s (108 k-points) on 4 vCPUs (Intel Xeon 6975P-C).", "Together these used 2.0 vCPU-hours.", "Its runs, timed or not, include those on the perfect crystal."]}}